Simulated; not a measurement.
{"what": "Modifying a surface, as before an etch: added I, on bare 4H-SiC(11-20)", "coverage": "4 I atoms in the cell, which is 3.7 per nm², or 2 for each (1×1) cell of the unreconstructed face", "series": "The coverage changes, through 2, 4, 8 and 12 in the cell.", "method": "Plane-wave PAW DFT in our DFT code, with a smooth cutoff centred on 570 eV, a Γ-centred 3×3 mesh, a dipole correction, and Gaussian smearing of 0.02 eV, extrapolated to zero. Slabs and gases were relaxed in r²SCAN+rVV10. RPBE, rev-vdW-DF2 and HSE06 are single points on the r²SCAN+rVV10 structures and lattice, and of those only rev-vdW-DF2 has dispersion. The cell keeps the untreated lattice, so a modified layer can be strained. Energies have no zero-point, thermal or spin–orbit terms, and none is a barrier. Each slab's energy had a search for lower electronic states, spin-polarised ones included (a lighter one in HSE06). Each gas is the lowest of a few shapes, in each functional's own lowest spin, which needn't be the measured ground state.", "starting_surface": "C₅₆Si₅₆, over 107.2 Å². The slab was cut from the bulk crystal, with 7 atomic layers and a bare, relaxed back. The lowest 3 are held. The best arrangements from annealing with the learned potential PET-MAD-S were at most 0.01 eV lower in DFT.", "search": "Basin hopping with short anneals, on the learned potentials PET-MAD-XS and PET-MAD-S (1.6), which have no spin, tried 5,339 structures, with the added atoms on the surface, in its bonds and beneath it. The lowest structures with other added elements were also tried here, first on a learned potential. The surface's own atoms could move, but none was added or lost. A structure didn't count if a molecule had come off, if two like added atoms had bonded, if one lay among the held atoms, or if it stood over 6 Å above the starting top. DFT calculated 16 of them and relaxed 11, with PET-MAD-S choosing the optimiser's steps. DFT ranked them without spin, apart from the few that had a search for lower states, and then tried 7 of the others again with spin. The lowest in this cell needn't be the real surface's form, nor one that it can reach.", "known_errors": "This kind's check against measurements passed for structures, and missed for energies and levels. In r²SCAN+rVV10, 25 bond lengths of adatoms on metals, Si and Ge were off by a mean 1.3% (0.03 Å), and the commonest site was right in all 30 layers, though for I on Ni(100) the lowest structure was a rebuilt one, and not the measured overlayer. It overbound H, O, Cl and I on metals by a mean 12% of the bond to the free atom (0.41 eV in 14 cases, against a mark of 8%), and by 28% in the four with a halogen. On those 14, rev-vdW-DF2 erred by 12% and RPBE by 5%. They take the lowest calculated coverage, which can be below the measured one. In r²SCAN+rVV10, eight changes of a work function, ionisation energy or electron affinity were off by a mean 38% (0.51 eV, against a mark of 25%), and 11 of 12 measured signs were right. The largest error was 87% (2.6 eV), for O on diamond, where the search found a rebuilt layer that the real surface needn't have. No binding energy was checked on a semiconductor. Against nine measured enthalpies of reactions among main-group gases, the bare electronic energies were off by a mean 2% (0.16 eV) in r²SCAN+rVV10, 8% in RPBE, 5% in rev-vdW-DF2 and 2% in HSE06. Against four of tungsten's fluorides, which also lack spin–orbit coupling, r²SCAN+rVV10 overbound by a mean 7% (0.9 eV). Removal energies haven't been checked against measurements, and aren't etch rates. They can jump by several eV between coverages, with how well the hole heals. Of about 1,600 whose remaining atoms another calculation also reached, a fifth were over 10% lower with the rest in its lowest known form. RPBE's removal energies can be far below the others'. In one test each on Si, TiN and HfO₂, relaxing the slabs in RPBE at its own volume raised them by 1, 5 and 19% (up to 0.65 eV), which closed under a fifth of that difference. A second search, twice as hard and from another seed, ended over 0.05 eV a cell above or below the first in 3 of 78 plain overlayers, and in 33 of 76 rebuilt layers. Those 33 differed by a median 3% of the mean reaction energy (0.04 eV), and four by over 10%. On the same structures and one k-point, VASP differed from our DFT code by a mean 0.7% in both 173 reaction energies (0.01 eV) and 100 removal energies (0.03 eV).", "lowest_structure_in_r²SCAN+rVV10": "The added atoms lie on the surface, and break none of its back bonds.", "reaction_energies_eV (negative is downhill)": [{"reaction": "1/2 I₂(g) → I(surface)", "mean_from_the_starting_surface": {"r²SCAN+rVV10": -1.57, "RPBE": -0.94, "rev-vdW-DF2": -1.49, "HSE06": -1.27}, "methods_on_its_sign": "they agree", "mean_from_2_to_4_in_the_cell": {"r²SCAN+rVV10": -1.57, "RPBE": -0.92, "rev-vdW-DF2": -1.49, "HSE06": -1.24}}, {"reaction": "I(g) → I(surface)", "mean_from_the_starting_surface": {"r²SCAN+rVV10": -2.62, "RPBE": -1.94, "rev-vdW-DF2": -2.61, "HSE06": -2.3}, "methods_on_its_sign": "they agree"}, {"reaction": "HI(g) → I(surface) + 1/2 H₂(g)", "mean_from_the_starting_surface": {"r²SCAN+rVV10": -1.52, "RPBE": -0.91, "rev-vdW-DF2": -1.48, "HSE06": -1.19}, "methods_on_its_sign": "they agree"}], "taking_off_an_atom": {"about": "The energy to take one atom of the surface into the gas, alone or with ligands from within 5 Å. PET-MAD-S ranked up to 12 unlike atoms that have enough within that reach, mostly with only their own and the nearest others, and DFT relaxed what the easiest of those left behind. That had no further search, so each value is an upper bound on its reaction's energy in this cell. A lone atom was taken from a modified site. Bonds and moves are net changes, since a like atom can drop into the hole. Only these products were tried.", "from_this_surface": [{"leaves_as": "SiI(g)", "its_unpaired_electrons_in_r²SCAN+rVV10": 1, "energy_eV": {"r²SCAN+rVV10": 5.62, "RPBE": 3.79, "rev-vdW-DF2": 5.06, "HSE06": 5.16}, "methods_on_the_sign": "they agree", "bonds_cut": {"C–I": 1, "C–Si": 3}, "net_bonds_gained_by_the_rest": {"Si–Si": 1, "C–C": 2, "C–Si": -2}, "its_ligands": "It had none of its 1 ligand, and took 1 from other atoms.", "atoms_tried": 8, "largest_move_of_the_rest_Å": 2.28}], "from_the_starting_surface": [{"leaves_as": "Si(g)", "its_unpaired_electrons_in_r²SCAN+rVV10": 2, "energy_eV": {"r²SCAN+rVV10": 7.31, "RPBE": 6.17, "rev-vdW-DF2": 6.78, "HSE06": 7.17}, "methods_on_the_sign": "they agree", "bonds_cut": {"C–Si": 3}, "net_bonds_gained_by_the_rest": {"C–C": 2, "C–Si": -2}, "atoms_tried": 3, "largest_move_of_the_rest_Å": 2.42, "with_the_rest_in_its_lowest_known_form": {"about": "Another calculation reached a lower structure of the remaining atoms, by taking SiS off the surface with added S (1 in the cell). Getting there from this one may take several hops, which weren't calculated.", "energy_eV": {"r²SCAN+rVV10": 7.08, "RPBE": 5.91, "rev-vdW-DF2": 6.54, "HSE06": 6.98}}}]}, "the_modified_layer": {"about": "All in r²SCAN+rVV10, as means over each group. For the surface's own atoms, two numbers are the values before and after the modification. Bonds are judged by distance. A back bond joins two of the starting surface's atoms, other than H and terminal groups, and counts as broken once it's 25% longer or another atom has gone into it. ICOHP (more negative for a stronger covalent bond, and not a bond energy) and the bond order ICOBI come from our DFT code's own, still provisional projection, and compare only between bonds of the same elements. Bader's charges are left out where their basins are in doubt. Löwdin's depend on the projection, and show only trends.", "added_atoms": [{"atoms": "2 I, bonded to 1 C", "height_over_those_Å": 1.68, "Bader_charge_e": 0.11, "Löwdin_charge_e": 0.34, "I–C": {"length_Å": 2.162, "ICOHP_eV": -5.05, "ICOBI": 0.91}}, {"atoms": "2 I, bonded to 1 Si", "height_over_those_Å": 2.23, "Bader_charge_e": -0.6, "Löwdin_charge_e": -0.12, "I–Si": {"length_Å": 2.484, "ICOHP_eV": -5.47, "ICOBI": 0.9}}], "lowest_and_highest_added_atom_over_the_starting_top_Å": [1.64, 2.28], "mean_distance_to_the_nearest_like_added_atom_Å": {"I": 3.86}, "the_surface's_atoms": [{"atoms": "2 C, bonded to 1 I of the added atoms", "rise_Å": -0.04, "Bader_charge_e": [-2.78, -2.18], "change_of_Löwdin_charge_e": 0.23, "back_bonds_an_atom": {"before": 3.0, "kept": 3.0}, "kept_back_bonds": {"to": "Si", "length_Å": [1.799, 1.898], "ICOHP_eV": [-8.53, -7.06], "ICOBI": [1.011, 0.816]}}, {"atoms": "2 Si, bonded to 1 I of the added atoms", "rise_Å": 0.28, "Bader_charge_e": [2.76, 2.74], "change_of_Löwdin_charge_e": -0.21, "back_bonds_an_atom": {"before": 3.0, "kept": 3.0}, "kept_back_bonds": {"to": "C", "length_Å": [1.796, 1.866], "ICOHP_eV": [-8.46, -7.24], "ICOBI": [1.013, 0.841]}}], "broken_back_bonds_in_the_cell": 0}, "levels_eV": {"about": "The edges are the highest filled and lowest empty levels on the mesh, from the vacuum over the top face. The whole slab's are often states of its untreated back, so the upper half's take only levels with a third or more of their weight above about the starting slab's middle, and can jump by 1 eV or more as a level crosses that share. They are a thin slab's, which may be surface states, and aren't the bulk's ionisation energy or electron affinity.", "edges": {"r²SCAN+rVV10": {"before": {"whole_slab": [-5.64, -4.63], "upper_half": [-5.64, -4.63]}, "after": {"whole_slab": [-5.29, -4.33], "upper_half": [-5.29, -4.33]}}, "HSE06": {"before": {"whole_slab": [-5.95, -4.39], "upper_half": [-5.95, -4.39]}, "after": {"whole_slab": [-5.65, -4.14], "upper_half": [-5.65, -4.14]}}}, "rise_of_the_vacuum_level_over_the_held_atoms'_potential": {"r²SCAN+rVV10": -0.23, "RPBE": -0.22, "rev-vdW-DF2": -0.29, "HSE06": -0.17}}, "other_structures": {"others_that_r²SCAN+rVV10_relaxed_to_within_0.01_to_0.2_eV_a_cell": 1, "some_with_other_sites_or_bonds (which needn't be the next lowest)": [{"r²SCAN+rVV10_energy_above_this_one_eV_a_cell": 0.2, "added_atoms": "3 I bonded to 1 Si; 1 I bonded to 1 C. Broken bonds of the surface's own: 0."}, {"r²SCAN+rVV10_energy_above_this_one_eV_a_cell": 0.34, "added_atoms": "2 I bonded to 1 Si; 1 I bonded to 1 C; 1 I bonded to 1 C and 1 Si. Broken bonds of the surface's own: 0."}, {"r²SCAN+rVV10_energy_above_this_one_eV_a_cell": 1.55, "added_atoms": "2 I bonded to 1 Si; 1 I bonded to 1 C; 1 I bonded to 2 Si. Broken bonds of the surface's own: 1. New ones: 1."}]}, "structure": {"about": "Relaxed in r²SCAN+rVV10, in Cartesian Å, and without its 64 deepest atoms.", "cell": [[10.652, 0.0, 0.0], [0.0, 10.068, 0.0], [0.0, 0.0, 29.0]], "added": ["I 9.70 5.53 13.57", "I 4.37 5.53 13.57", "I 6.26 2.22 12.93", "I 0.93 2.22 12.93"], "others": ["Si 0.04 5.08 11.34", "Si 5.37 5.08 11.34", "C 5.38 8.24 11.27", "C 0.06 8.24 11.27", "C 10.62 3.18 11.25", "C 5.29 3.18 11.25", "C 7.04 5.72 11.17", "C 1.71 5.72 11.17", "C 8.94 0.66 11.16", "C 3.61 0.66 11.16", "Si 5.22 9.98 11.09", "Si 10.55 9.98 11.09", "Si 3.63 2.38 11.04", "Si 8.96 2.38 11.04", "Si 6.95 7.46 11.03", "Si 1.63 7.46 11.03", "Si 9.79 7.55 9.81", "Si 4.47 7.55 9.81", "C 9.75 5.65 9.79", "C 4.43 5.65 9.79", "Si 7.98 5.07 9.77", "Si 2.65 5.07 9.76", "Si 8.00 10.06 9.74", "Si 2.68 10.06 9.74", "C 7.97 3.17 9.72", "C 2.64 3.17 9.72", "C 8.03 8.19 9.72", "C 2.71 8.19 9.72", "C 6.25 0.64 9.72", "C 0.92 0.64 9.72", "Si 6.22 2.51 9.69", "Si 0.90 2.51 9.69", "Si 0.01 5.05 8.22", "Si 5.33 5.05 8.22", "C 0.01 8.16 8.20", "C 5.33 8.16 8.20", "C 10.64 3.15 8.19", "C 5.32 3.15 8.19", "C 7.11 5.65 8.18", "Si 7.11 7.54 8.18", "Si 1.79 7.54 8.18", "C 1.79 5.65 8.18", "Si 10.65 10.04 8.17", "Si 5.32 10.04 8.17", "C 8.88 0.61 8.17", "C 3.55 0.61 8.17", "Si 8.88 2.50 8.16", "Si 3.55 2.50 8.16"]}, "run_times": ["r²SCAN+rVV10 relaxation of the starting surface in our DFT code, with other functionals' single points (112 atoms): 855 s on 16 vCPUs (Intel Xeon).", "r²SCAN+rVV10 relaxations of a gas in our DFT code, with other functionals' single points, 6 runs (1 to 2 atoms): 29 to 745 s each on 8 vCPUs (AMD EPYC).", "relaxations with the treatment undone, on the learned potential PET-MAD-S (1.6): 37 s on 16 vCPUs (AMD EPYC 9755).", "r²SCAN+rVV10 relaxations of the surfaces that products leave behind, in our DFT code, with other functionals' single points, 3 runs (111 to 114 atoms): 2,637 to 6,498 s each on 16 vCPUs (AMD EPYC 9755, Intel Xeon).", "HSE06 single points in our DFT code, from r²SCAN+rVV10's states, 3 runs (112 to 116 atoms): 53 to 63 s each on one H100.", "basin hopping on the learned potentials PET-MAD-XS and PET-MAD-S (1.6), 2 runs (116 atoms): 1,168 to 1,185 s each on 16 vCPUs (Intel Xeon).", "r²SCAN+rVV10 relaxations of a coverage's candidates in our DFT code, with other functionals' single points, 2 runs (116 atoms): 2,517 to 7,946 s each on 16 vCPUs (AMD EPYC, AMD EPYC 9755).", "relaxations with a learned potential, and not DFT (116 atoms): 1 s on one shared H100."]}